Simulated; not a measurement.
{"material": "amorphous In₆₆Sn₂₃Al₁₁ oxide", "nominal_atomic_percent": {"Al": 4.21, "In": 25.24, "O": 61.76, "Sn": 8.8}, "how_its_cells_were_made": "The learned potential PET-MAD-S 1.6 cooled 6 melts of about 102 atoms (starting temperature 3400 to 4200 K) at 74 to 93 K/ps, with its pressure corrected to DFT's, to 45% of their starting temperature, and then to 300 K in a few ps. VASP, in r²SCAN+rVV10 without spin, then relaxed each glass's atoms and volume at 0 K. Springs kept the hot anions from pairing. So fast a quench leaves more disorder than a real glass has, and the composition may really crystallise or unmix.", "cells": 6, "density": {"method": "The volume that VASP's r²SCAN+rVV10 gave after the learned potential's quench.", "known_error": "It was 4% from the measured density (root mean square) in 45 oxide glasses and dense films.", "g_per_cm3": 6.44}, "thermal_conductivity": {"method": "Calculated by the harmonic theory of Allen and Feldman, in r²SCAN+rVV10 without spin, by our plane-wave PAW DFT code. That relaxed each cell's atoms again at its volume, to 0.003 eV/Å, and found its force constants by perturbation theory, at 500 eV and Γ. They were interpolated to 4×4×4 wavevectors, with the long-ranged forces of the Born charges. A mode's diffusivity sums its couplings to the others by the heat flux, and we gave that sum's delta function a Gaussian's standard deviation of 1 to 1.1 meV, which is four spacings of the lower half of the modes. The modes have Bose–Einstein statistics, and the structure is frozen at every temperature. Anharmonicity, the long free paths of sound waves, any electrons' heat and a film's interfaces are left out.", "known_error": "It usually reads low, and it failed its check on films. For about 55 bulk oxide glasses at room temperature, it gave a median 0.8 of the measured value, and 0.65 to 1.1 for eight in ten. About a quarter of those were measured as diffusivities, which we multiplied by our own heat capacities. For 19 oxide and nitride films the median was 0.8 too, but that range was 0.5 to 1.6, and it predicted the changes between one laboratory's films no better than assuming none. In–Zn and In–Ga–Zn oxides read 0.45 to 0.75, and no oxide of Hf or Zr could be checked. Other temperatures are nearly unchecked, and the cold values can be much lower still, as Si₃N₄'s was at 100 K.", "numerical_tests": "In tests on three to fourteen oxide cells each, other k-points, a higher cutoff or HSE06 moved the value at 300 K by under 2%. Twice the atoms moved Al₂O₃'s by 2%, and SiO₂'s by −1 ± 8%. VASP's force constants, with our own sum, agreed within 3% in two cells.", "at_300_k_w_per_m_k": 0.771, "its_standard_error_over_the_cells": 0.01, "by_cell_at_300_k_w_per_m_k": {"1": 0.809, "2": 0.742, "3": 0.735, "4": 0.756, "5": 0.781, "6": 0.806}, "thermal_diffusivity_at_300_k_mm2_per_s": 0.315, "by_temperature_w_per_m_k": {"100 K": 0.424, "150 K": 0.561, "200 K": 0.658, "250 K": 0.725, "300 K": 0.771, "400 K": 0.828, "500 K": 0.859, "600 K": 0.878}}, "minimum_thermal_conductivity": {"method": "Cahill and Pohl's formula, for comparison, with the speeds of sound from Voigt's averages of VASP's r²SCAN+rVV10 elastic constants. For those a learned potential proposed how the ions follow a strain.", "known_error": "For about 75 oxides and nitrides, the value at 300 K was a median 1.0 times the measured one, and 0.7 to 1.6 for eight in ten. Such cells' Young's moduli average about a fifth under the measured ones, so the speeds are probably a tenth low.", "longitudinal_and_transverse_speeds_km_per_s": [5.19, 2.61], "at_300_k_w_per_m_k": 0.93, "at_high_temperature_w_per_m_k": 1.0}, "thermodynamics": {"method": "Our harmonic sums over the same r²SCAN+rVV10 modes of our DFT code, at constant volume.", "known_error": "They weren't checked against measurements. They leave out anharmonicity, expansion, the glass transition and the configurational entropy.", "heat_capacity_j_per_g_k": {"100 K": 0.164, "150 K": 0.241, "200 K": 0.302, "250 K": 0.347, "300 K": 0.38, "400 K": 0.422, "500 K": 0.445, "600 K": 0.459}, "vibrational_entropy_at_300_k_j_per_k_and_mole_of_atoms": 20.7, "zero_point_energy_mev_per_atom": 65.6}, "vibrations": {"method": "Our sums over the same harmonic r²SCAN+rVV10 modes and Allen–Feldman diffusivities of our DFT code, with the cells pooled. A participation ratio is 1 where all atoms share a mode's energy equally.", "known_error": "They weren't checked against measurements. In four cells of various glasses, VASP's wavenumbers agreed within about 5 cm⁻¹ (root mean square). So small a cell describes the lowest band poorly, and overstates a localised mode's participation ratio.", "columns": ["per cent of the modes", "their mean diffusivity in mm²/s", "per cent of the conductivity at 300 K", "their mean participation ratio at Γ", "per cent of the infrared intensity at Γ, by the Born charges of every cell"], "by_wavenumber_per_cm": {"0 to 50": [1.7, 0.882, 6.1, 0.16, 0.4], "50 to 100": [8.5, 0.488, 16.9, 0.26, 1.0], "100 to 150": [11.2, 0.418, 18.8, 0.3, 2.1], "150 to 200": [9.4, 0.382, 14.1, 0.35, 3.5], "200 to 250": [8.5, 0.279, 8.9, 0.36, 5.8], "250 to 300": [7.0, 0.207, 5.2, 0.34, 7.6], "300 to 350": [6.6, 0.211, 4.7, 0.3, 9.2], "350 to 400": [6.5, 0.224, 4.6, 0.29, 9.7], "400 to 450": [6.4, 0.255, 4.8, 0.28, 13.5], "450 to 500": [6.6, 0.27, 4.9, 0.28, 14.9], "500 to 550": [6.7, 0.257, 4.3, 0.28, 9.6], "550 to 600": [6.0, 0.232, 3.2, 0.26, 7.4], "600 to 650": [5.2, 0.178, 1.9, 0.19, 4.3], "650 to 700": [4.4, 0.131, 1.1, 0.13, 4.2], "700 to 750": [2.8, 0.089, 0.4, 0.07, 3.1], "750 to 800": [1.4, 0.051, 0.1, 0.05, 1.5], "800 to 850": [0.8, 0.038, 0.0, 0.03, 1.6], "850 to 900": [0.3, 0.031, 0.0, 0.03, 0.7]}}, "dielectric_response": {"method": "Perturbation theory in r²SCAN+rVV10 by our DFT code, on a shifted 2×2×2 mesh, with the ions' part from the harmonic modes at Γ. One soft mode can dominate that part in a cell, so these are medians over every cell.", "known_error": "These weren't themselves checked against measurements. In 356 oxide cells both constants were a median 2% above those of a method in VASP, whose static constant erred by about 25% against measured oxides. That one was 1.6 to 1.8 times too high for five of nine films with much La or Zr, and only 0.4 to 0.6 of the four highest measured constants, those of Nb₂O₅, SrTa₂O₆, LaLuO₃ and a bismuth borate.", "electronic_dielectric_constant": 4.21, "static_dielectric_constant": 14.9, "mean_born_charges_e": {"Al": 2.85, "In": 3.28, "O": -2.1, "Sn": 3.96}}, "run_times": ["r²SCAN+rVV10 relaxation, perturbation theory with a field and Allen–Feldman sums in our DFT code, 6 runs (102 atoms): 663 to 750 s each on 16 vCPUs (AMD EPYC)."]}